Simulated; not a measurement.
{"formula": "Ga4Al3", "space_group": "C2/m", "property": "Bader charges", "method": {"name": "r²SCAN, with Bader's analysis of the density", "program": "our DFT code", "known_error": "In our tests on over 100 crystals, our DFT code's and VASP's mean charges of an element differed by 0.01 e in the median, and by about 0.3 e at most, in perchlorates, where our DFT code's match a calculation with all the electrons."}, "notes": ["Sites are numbered by element in the order of the structure's list, and are given only where an element's atoms differ by 0.05 e or more.", "A Bader charge is not an oxidation state: in a salt it's usually smaller, and in an alloy it also counts how the atoms share the space.", "Our own script averages the atoms' charges, and gives any maximum of the density on a bond between two like atoms of a non-metal or metalloid to those atoms.", "Electrons between the atoms, as in an electride, count as an atom's unless the density has a maximum there."], "structure": {"cell": {"a": 13.185, "b": 2.956, "c": 7.243, "beta": 119.8}, "sites": [["Ga", "4i", 0.0682, 0, 0.42], ["Ga", "4i", 0.3582, 0, 0.0919], ["Al", "2a", 0, 0, 0], ["Al", "4i", 0.2387, 0, 0.3092]], "relaxed_in": "r²SCAN", "starting_structure": "a calculated one from the Alexandria database"}, "values": {"mean_charges_e": {"Ga": -0.46, "Al": 0.61}, "charges_of_unlike_sites_e": {"Al1": 0.7, "Al2": 0.57}, "mean_basin_volumes_Å3": {"Ga": 19.9, "Al": 14.4}}, "ground_state": {"method": "r²SCAN", "program": "our DFT code", "energy_above_hull_meV_per_atom": 117, "magnetic_order": "none"}, "run_times": {"this_property": ["Our DFT code, r²SCAN single point with Bader charges (7 atoms, 756 k-points): 10 s on 16 vCPUs (AMD EPYC)."]}}